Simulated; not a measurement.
{"formula": "Mg30ZnNiO32", "space_group": "P4/mmm", "property": "relaxed structure and formation energy", "method": {"name": "r²SCAN+U (U = 2.4 eV on Ni)", "program": "dft", "known_error": "On oxides and halides with a U in our tests, it missed measured formation enthalpies by 0.03 eV per atom and volumes by 1% on average. Its competing phases and elements may have used any of our builds. Put on one zero, their energies agreed within 0.13 meV per atom in nine of ten, but about one magnetic run in fifty ended in another state."}, "notes": ["A learned potential took the relaxation's first steps, and DFT finished it. No distortion of lower symmetry was looked for, except any that an order of spins or orbitals brings, so the crystal may be unstable against one.", "The hull is built from a list of measured and predicted phases of these elements, in the same method. Most of those were relaxed by a learned potential and then loosely by DFT, which in a few left the potential's cell as it was.", "The energies of the metals with a U, and of O₂, F₂ and Cl₂, each have a shift that is fitted to measured formation enthalpies.", "A label such as Mg1 counts that element's sites, in the structure's order.", "The formation energy is relative to hcp Mg, hcp Zn, Ni's fitted energy and O₂'s fitted energy.", "In our tests on oxides of divalent Mn or Ni, the gap in r²SCAN with a U was mostly too narrow, by up to 1.8 eV.", "r²SCAN+U can choose the wrong magnetic order, or give one to a crystal that really has none."], "caution": "Some of these results are doubtful; see the notes after them.", "structure": {"cell": {"a": 8.411, "c": 8.411}, "sites": [["Mg", "1a", 0, 0, 0], ["Mg", "1c", 0.5, 0.5, 0], ["Mg", "2e", 0, 0.5, 0.5], ["Mg", "2f", 0, 0.5, 0], ["Mg", "4j", 0.2501, 0.2501, 0], ["Mg", "4k", 0.2505, 0.2505, 0.5], ["Mg", "8s", 0.25, 0, 0.2502], ["Mg", "8t", 0.2505, 0.5, 0.2506], ["Zn", "1b", 0, 0, 0.5], ["Ni", "1d", 0.5, 0.5, 0.5], ["O", "2g", 0, 0, 0.2472], ["O", "2h", 0.5, 0.5, 0.2488], ["O", "4i", 0, 0.5, 0.25], ["O", "4l", 0.2502, 0, 0], ["O", "4m", 0.253, 0, 0.5], ["O", "4n", 0.2502, 0.5, 0], ["O", "4o", 0.249, 0.5, 0.5], ["O", "8r", 0.25, 0.25, 0.2504]], "relaxed_in": "r²SCAN+U (U = 2.4 eV on Ni)", "before_relaxation": {"source": "a calculated one from the Materials Project", "space_group": "P4/mmm", "cell": {"a": 8.515, "c": 8.515}, "sites": [["Mg", "1a", 0, 0, 0], ["Mg", "1c", 0.5, 0.5, 0], ["Mg", "2e", 0, 0.5, 0.5], ["Mg", "2f", 0, 0.5, 0], ["Mg", "4j", 0.25, 0.25, 0], ["Mg", "4k", 0.2504, 0.2504, 0.5], ["Mg", "8s", 0.25, 0, 0.2502], ["Mg", "8t", 0.2505, 0.5, 0.2506], ["Zn", "1b", 0, 0, 0.5], ["Ni", "1d", 0.5, 0.5, 0.5], ["O", "2g", 0, 0, 0.2468], ["O", "2h", 0.5, 0.5, 0.249], ["O", "4i", 0, 0.5, 0.2501], ["O", "4l", 0.2501, 0, 0], ["O", "4m", 0.2534, 0, 0.5], ["O", "4n", 0.2502, 0.5, 0], ["O", "4o", 0.2492, 0.5, 0.5], ["O", "8r", 0.25, 0.25, 0.2504]]}}, "values": {"formation_energy_eV_per_atom": -2.947, "energy_above_hull_meV_per_atom": 4, "band_gap_eV": 4.33, "density_g_per_cm3": 3.81, "volume_Å3_per_atom": 9.3, "magnetic_order": "ferromagnetic", "kind_of_order_is_decided_in_this_method": false, "net_moment_μB_per_formula_unit": 2.0, "dimensions_of_bonding": 3, "is_polar": false, "nearest_neighbours_Å": {"Mg–O": 2.08, "Ni–O": 2.11, "Zn–O": 2.13}, "neighbours": {"Mg1, Mg2, Mg3, Mg4, Mg5, Mg6, Mg7 and Mg8": "6 O at 2.08 to 2.11 Å [MgO₆ octahedron]", "Zn": "6 O at 2.13 Å [ZnO₆ octahedron]", "Ni": "6 O at 2.11 Å [NiO₆ octahedron]", "O1 and O5": "5 Mg at 2.08 to 2.11 Å and 1 Zn at 2.13 Å", "O2 and O7": "5 Mg at 2.09 to 2.10 Å and 1 Ni at 2.11 Å", "O3, O4, O6 and O8": "6 Mg at 2.10 to 2.11 Å"}, "shortest_distances_of_other_pairs_Å": {"Mg–Ni": 2.97, "Mg–Mg": 2.97, "Mg–Zn": 2.97}, "lowest_mixture_of_other_formulas": [{"formula": "MgO", "space_group": "Fm-3m", "share_of_atoms": 0.844, "formation_energy_eV_per_atom": -3.047, "structure_is_from": "the Materials Project"}, {"formula": "Mg3NiO4", "space_group": "Pm-3m", "share_of_atoms": 0.125, "formation_energy_eV_per_atom": -2.607, "structure_is_from": "the Materials Project"}, {"formula": "ZnO", "space_group": "P6_3mc", "share_of_atoms": 0.031, "formation_energy_eV_per_atom": -1.71, "structure_is_from": "the Materials Project"}], "energy_above_that_mixture_meV_per_atom": 4}, "notes_on_the_results": {"notes": ["Through its 6 O, each Mg shares edges with 10 to 12 Mg, 0 to 1 Zn and 0 to 1 Ni, and corners with 2 to 6 Mg (Mg–O–Mg 179 to 180°), 0 to 2 Zn and 0 to 2 Ni. Through its 6 O, Zn shares edges with 12 Mg, and corners with 6 Mg. Through its 6 O, Ni shares edges with 12 Mg, and corners with 6 Mg.", "The magnetic order is undecided, since the lowest states are too close to rank with confidence. The spins lie 8.4 Å or more apart and hardly couple, so they would be paramagnetic at all but the lowest temperatures.", "The gap depends on the order: in r²SCAN+U and on the same k-points, another state, with opposed spins and no net moment, has a gap that is 0.07 eV wider.", "Occupations of the d shells' natural orbitals, out of 1 for each spin, with U = 2.4 eV on Ni: Ni, majority 1.00 × 5 and minority 1.00 × 3, 0.15 × 2.", "Whether the band gap is direct is left open, since the calculated cell is nearly 32 copies of a smaller one, whose bands it folds together."]}, "run_times": {"relaxation_and_ground_state": ["The learned potential PET-OMat, first guess at the structure, which DFT may not use (64 atoms): 11 s on 4 vCPUs (AMD EPYC).", "r²SCAN+U single point, 11 runs (spin-polarised): from 14 s (64 atoms, 3×3×3 k-mesh, light settings) to 97 s (128 atoms, 48 k-points) on 16 vCPUs (AMD EPYC), summing to 5.2 min.", "r²SCAN+U single point (64 atoms, 3×3×3 k-mesh, light settings): 14 s on 4 vCPUs (AMD EPYC).", "r²SCAN+U relaxation (64 atoms, 3×3×3 k-mesh, spin-polarised, 5 steps): 29 s on 16 vCPUs (AMD EPYC).", "r²SCAN+U single point with band energies, 3 runs (64 atoms, 96 k-points, spin-polarised): from 58 s (bands at 12 k-points) to 84 s (bands at 49 k-points) on 16 vCPUs (AMD EPYC), summing to 3.5 min.", "Together these used 2.5 vCPU-hours."]}}